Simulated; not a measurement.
{"step": "Ta(NH)Br4* → Ta(HBr)NBr3*", "face": "ε-TaN(10-11)", "about": "Part of a network of reactions for the thermal atomic layer deposition of TaN on itself. The slab was cut from the crystal at rev-vdW-DF2's lattice (a = 5.210, c = 2.913 Å), and is 9.2 Å thick, with its lowest 58% of atoms held and N outermost. In rev-vdW-DF2 it had the lowest surface energy of 12 endings with the film's own formula, of 4 low-index faces that aren't polar, each in its smallest cell. In rev-vdW-DF2's tests of this slab with Cl, CO and an adatom, a finer k-mesh than the energies' moved an energy of adsorption by up to 0.02 eV (0.7%), a wider cell (where the site was the same) by 0.006 eV (0.3%), and more held layers by 0.03 eV (1.1%), where the percentages are of those energies' mean size. Vibrations are taken on a rigid slab, so by the reduced mass the stretch of a bond to one of its N, other than H's, can be a quarter or more too low. The film is taken to be this form of the crystal, though it may grow in another, or be amorphous.", "method": "Plane-wave PAW DFT in our DFT code. rev-vdW-DF2 made the structures and vibrations, from starts that learned potentials proposed, and r²SCAN+rVV10, optB88-vdW and RPBE are single points on those structures. optB88-vdW is close kin to rev-vdW-DF2, so their agreement shows little, and RPBE has no dispersion, so it binds large fragments too weakly. A star marks what is adsorbed. Each fragment is alone in its cell on a clean face, where a film that grows is crowded and rough. Energies are electronic, with no zero-point energy unless they say so. The slab is Ta48N48, with its lowest 56 atoms held, in a cell of 1.12 nm² by 27.5 Å, with a dipole correction. Its k-mesh is 2×2 shifted for structures and 3×3 shifted for energies, which are extrapolated from a Gaussian smearing of 0.2 eV. Each energy had a search for lower electronic states. rev-vdW-DF2's also tested for a magnet, and the other methods have spin only where it found one. Reactants and products are each at their lowest found, and apart, from runs that aren't among those timed here.", "search": "The learned potential PET-MAD began 36 scans and 80 guesses with the bonds half made, and refined the lowest.", "known_errors": ["Against 9 binding energies of H, O and small molecules on Ru, Rh and Ir, derived from measurements, the mean absolute error was 0.33 eV (29% of the mean size) in rev-vdW-DF2, 0.49 (43%) in r²SCAN+rVV10, 0.33 (29%) in optB88-vdW and 0.29 (25%) in RPBE. In rev-vdW-DF2, all of them were too strong. RPBE's error is mostly that of NH₃ and two alkanes, which it binds too weakly or not at all. In rev-vdW-DF2, 7 differences between them of over 0.2 eV (0.61 on average) were 25% off, and 100% had the right sign. So rev-vdW-DF2 missed our pass mark (0.2 eV and 25%, with differences under 50% off and 85% right in sign). Trends between faces are barely tested. No measured case had a halogen, a precursor or a large ligand, or was on Mo or a compound.", "In all 26 whole reactions that were checked against tabulated enthalpies (of metal halides, carbonyls and RuO₄), all four methods put the way from the gaseous precursor to the film too far uphill, by a mean 1.6 to 1.9 eV a molecule (47% to 57% of the mean size). Their spread doesn't show this error, and how it's shared among the steps is unknown.", "A random 162 steps were searched again on PET-MAD alone, about three times as hard and from another seed. In rev-vdW-DF2 its top was over 0.1 eV lower (about 14% of a typical barrier) in 24, and that much higher in 11. Only 10 of the lower ones were converged saddles that lead to the products, and those were at most 0.5 eV lower.", "As a test of the program alone, VASP made r²SCAN+rVV10 single points on the same structures for 1099 steps of smaller fragments without spin. Its barriers differed from our DFT code's by a mean 0.004 eV (0.6% of their mean size), and by at most 0.03."], "outcome": "Its barrier is unknown, which doesn't show that the step is slow. The search with the potential found no path from these reactants to these products.", "reaction_energy_eV": {"rev-vdW-DF2": 1.5, "r²SCAN+rVV10": 1.59, "optB88-vdW": 1.51, "RPBE": 1.41, "range": "0.18 eV, 12% of their mean size (0.09 eV without RPBE)", "signs": "agree"}, "run_times": ["a search for a fragment's poses with the learned potential PET-MAD (103 atoms): 1,155 s on 16 vCPUs (AMD EPYC).", "a search for a step's saddles with the learned potential PET-MAD (103 atoms): 2,529 s on 16 vCPUs (AMD EPYC)."]}